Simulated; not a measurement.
{"formula": "P2Cl13", "space_group": "P-1", "property": "relaxed structure and formation energy", "method": {"name": "r²SCAN+rVV10", "program": "dft", "known_error": "On crystals of molecules or chains in our tests, it missed measured formation enthalpies by 0.07 eV per atom and volumes by 3% on average. Its competing phases and elements may have used any of our builds. Put on one zero, their energies agreed within 0.13 meV per atom in nine of ten, but about one magnetic run in fifty ended in another state."}, "notes": ["The hull is built from a list of measured and predicted phases of these elements, in the same method. Most of those were relaxed by a learned potential and then loosely by DFT, which in a few left the potential's cell as it was.", "The states at the Fermi level are averaged over about 0.1 eV.", "A label such as Cl1 counts that element's sites, in the structure's order.", "The formation energy is relative to black P (measured enthalpies usually start from red P or else from white P, which lies higher) and Cl₂ molecules."], "caution": "Some of these results are doubtful; see the notes after them.", "values": {"formation_energy_eV_per_atom": -0.621, "energy_above_hull_meV_per_atom": 83, "cohesive_energy_eV_per_atom": 2.23, "band_gap_eV": 0.0, "states_at_fermi_level_per_eV_per_atom": 0.05, "unenhanced_sommerfeld_coefficient_mJ_per_K2_per_mol_of_atoms": 0.11, "density_g_per_cm3": 2.09, "volume_Å3_per_atom": 27.73, "magnetic_order": "none", "dimensions_of_bonding": 1, "is_polar": false, "nearest_neighbours_Å": {"P–Cl": 2.01, "Cl–Cl": 2.14}, "neighbours": {"P": "5 Cl at 2.01 to 2.18 Å", "Cl1": "2 Cl at 2.35 Å (180° apart)", "Cl2": "2 Cl at 2.14 and 2.35 Å (148° apart)", "Cl3, Cl4, Cl5, Cl6 and Cl7": "1 P at 2.01 to 2.18 Å"}, "lowest_mixture_of_other_formulas": [{"formula": "PCl7", "space_group": "Pnma", "share_of_atoms": 0.8, "formation_energy_eV_per_atom": -0.673, "structure_is_by_analogy": true}, {"formula": "PCl5", "space_group": "C2/m", "share_of_atoms": 0.2, "formation_energy_eV_per_atom": -0.825, "structure_is_from": "the Materials Project"}], "energy_above_that_mixture_meV_per_atom": 83}, "structure": {"cell": {"a": 5.808, "b": 6.609, "c": 11.015, "alpha": 94.24, "beta": 84.32, "gamma": 97.91}, "sites": [["P", "2i", 0.6838, 0.7989, 0.6953], ["Cl", "1a", 0, 0, 0], ["Cl", "2i", 0.022, 0.6564, 0.0342], ["Cl", "2i", 0.4829, 0.5109, 0.7481], ["Cl", "2i", 0.1145, 0.9145, 0.3466], ["Cl", "2i", 0.0198, 0.3233, 0.289], ["Cl", "2i", 0.5604, 0.7624, 0.53], ["Cl", "2i", 0.4988, 0.9444, 0.8327]], "relaxed_in": "r²SCAN+rVV10", "before_relaxation": {"source": "a calculated one from the Alexandria database", "space_group": "P-1", "cell": {"a": 6.349, "b": 6.675, "c": 13.728, "alpha": 95.6, "beta": 94.69, "gamma": 106.17}, "sites": [["P", "2i", 0.4876, 0.7508, 0.6977], ["Cl", "1a", 0, 0, 0], ["Cl", "2i", 0.0028, 0.6576, 0.0282], ["Cl", "2i", 0.2353, 0.4692, 0.7175], ["Cl", "2i", 0.2507, 0.9735, 0.3199], ["Cl", "2i", 0.2831, 0.4092, 0.2862], ["Cl", "2i", 0.3355, 0.7549, 0.5623], ["Cl", "2i", 0.4039, 0.91, 0.8153]]}}, "notes_on_the_results": {"notes": ["DFT reaches this structure both by itself and after a learned potential has taken the relaxation's first steps. No distortion of lower symmetry was looked for, except any that an order of spins or orbitals brings, so the crystal may be unstable against one.", "The crystal's relaxation moved far from the starting structure.", "The strongest bonds, judged by their lengths, form chains and separate PCl₅ groups, and the shortest contact between those is Cl–Cl at 3.33 Å.", "The PCl₅ in the mixture lies 8 meV per atom below a measured form, which is in space group P4/n (COD 1538496).", "No moments survive from a start with parallel spins.", "In our runs, under 1% of the halogen-rich crystals that began from a measured structure were metals without moments. So the real crystal may distort, split its valences or take moments, and have a gap, though HSE06 seldom opened one in such a metal's own structure."]}, "run_times": {"relaxation_and_ground_state": ["The learned potential PET-MAD, first guess at the structure, which DFT may not use (15 atoms): 23 s on 4 vCPUs (AMD EPYC).", "r²SCAN+rVV10 single point, 4 runs (15 atoms): from 7 s (48 k-points, light settings) to 12 s (24 k-points, spin-polarised) on 16 vCPUs (Intel Xeon), summing to 39 s.", "r²SCAN+rVV10 relaxation, 6 runs (15 atoms): from 11 s (40 k-points, 5 steps) to 2.2 min (100 k-points, 23 steps) on 16 vCPUs (Intel Xeon), summing to 4.7 min.", "r²SCAN+rVV10 single point with band energies (15 atoms, 112 k-points, bands at 304 k-points): 38 s on 16 vCPUs (Intel Xeon).", "Together these used 98 vCPU-minutes."]}}